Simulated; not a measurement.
{"formula": "Bi2NiAlO6", "space_group": "R3", "property": "band gap and magnetic moments under pressure", "method": {"name": "r²SCAN+U (U = 2.4 eV on Ni), from cells of slightly less and more volume with the shape and atoms relaxed, at 0 K", "program": "dft", "known_error": "In our tests of r²SCAN on nine mostly stiff crystals without moments, the gap's dE/d ln V was on average 1.0 eV from the measured one and its dE/dP 7 meV per GPa, though a soft crystal's error per GPa can be many times that, and those tests say nothing of a magnet's slopes."}, "notes": ["The slopes leave out spin–orbit coupling, which can change them.", "The remaining notes are on the crystal's structure and ground state.", "In our tests on oxides of divalent Mn or Ni, the gap in r²SCAN with a U was mostly too narrow, by up to 1.8 eV.", "r²SCAN+U can choose the wrong magnetic order, or give one to a crystal that really has none."], "caution": "Some of these results are doubtful; see the notes after them.", "structure": {"cell": {"a": 5.437, "c": 13.772}, "sites": [["Bi", "3a", 0, 0, 0], ["Bi", "3a", 0, 0, 0.5083], ["Al", "3a", 0, 0, 0.2238], ["Ni", "3a", 0, 0, 0.7253], ["O", "9b", 0.0991, 0.3367, 0.2909], ["O", "9b", 0.0914, 0.7271, 0.797]], "relaxed_in": "r²SCAN+U (U = 2.4 eV on Ni)", "starting_structure": "a guess, made by putting other elements into a known structure and scaling its cell"}, "values": {"gap_slope_with_pressure_meV_per_GPa": -15.4, "gap_slope_with_log_volume_eV": 1.94, "least_direct_gap_slope_with_log_volume_eV": 0.61, "log_moment_slope_with_log_volume": 0.32, "hydrostatic_bulk_modulus_GPa": 126}, "ground_state": {"method": "r²SCAN+U", "program": "dft", "energy_above_hull_meV_per_atom": 89, "band_gap_eV": 0.31, "band_gap_with_spin_orbit_eV": 0.3, "magnetic_order": "antiferromagnetic", "kind_of_order_is_decided_in_this_method": false}, "notes_on_the_results": {"notes": ["With 1% less and more volume (steps of 0.01 in ln V), and the shape and atoms relaxed, in the same magnetic order, the pressure changes by +1.29 and −1.23 GPa, which is a bulk modulus of 126 GPa. Each 1% of volume changes a by 0.23% and c by 0.54%.", "The r²SCAN+U gap changes by −20 meV when squeezed and by +18 meV when stretched, so dE/d ln V is 1.94 eV and dE/dP is −15.4 meV per GPa.", "The least direct gap changes by −7 meV when squeezed and by +6 meV when stretched, so its dE/d ln V is 0.61 eV and its dE/dP is −4.9 meV per GPa.", "The integral of the spin density's size, which is 0.29 μB per atom, changes by −0.33% when squeezed and by +0.30% when stretched, so d ln m/d ln V is 0.32.", "A slope of under 1 eV in the volume is within the method's error, so even its sign is unsure.", "The remaining notes are on the crystal's structure and ground state.", "The magnetic order is undecided, since the states that were compared may fill their orbitals differently."]}, "run_times": {"this_property": ["r²SCAN+U relaxation in a fixed cell, 9 runs (20 atoms, 196 k-points, spin-polarised): from 50 s (2 steps) to 2.2 min (6 steps) on 16 vCPUs (AMD EPYC), summing to 14 min.", "r²SCAN+U single point with band energies, 3 runs (20 atoms, 196 k-points, bands at 55 k-points, spin-polarised): 45 to 46 s each on 16 vCPUs (AMD EPYC), summing to 2.3 min.", "Together these used 4.4 vCPU-hours."]}}